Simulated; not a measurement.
{"conductor": "Mo (bcc)", "grain_boundary": "asymmetric 61.9° boundary (1 -5 5)/(-7 -1 1) (Σ17)", "guest": "C", "series": ["One C atom in each repeat of the asymmetric 61.9° boundary (1 -5 5)/(-7 -1 1) (Σ17) of Mo (bcc)"], "method_of_the_energies": "Plane-wave PAW DFT in our DFT code, at 0 K, without vibrations or spin–orbit coupling. The periodic cell has 276 atoms, and two boundaries about 15 Å apart, which an inversion makes alike. r²SCAN relaxed its atoms (to 0.015 eV/Å, on a coarser mesh, and without the program's test for saddles) and its third vector. The energies are single points on a mesh of 14 k-points in the whole zone, in a single layer along the normal, with a Gaussian smearing of 0.15 eV extrapolated to none, and with the search for lower electronic states on. Those in PBEsol and RPBE are on r²SCAN's structures, scaled evenly to each method's own bulk volume. The plane waves fade out smoothly around 540 eV in r²SCAN, 510 eV in PBEsol and 510 eV in RPBE. The segregation energy is the cost of moving the guest to the boundary from the perfect crystal, so a negative one favours the boundary. In the perfect crystal the guest has the lowest of 2 forms that r²SCAN relaxed, in holes that a learned potential proposed or in an atom's place. That cell is fixed, and has 144 sites and 64 k-points. Any of the host's atoms that are gained or lost count at the bulk's energy. The clean boundary has the same cutoffs and k-points.", "method_of_the_resistance": "Landauer transmission at zero bias between two semi-infinite perfect crystals, from plane-wave PAW DFT in our DFT code, in r²SCAN, PBEsol and LAK (the meta-GGA of Lebeda, Aschebrock and Kümmel), all on one structure. The junction's potential comes from a slab of 411 atoms, with about 15 Å or more of each crystal, k-points that span 38 Å or more, a Gaussian smearing of 0.1 eV and no search for lower electronic states. Each crystal's potential comes from a bulk run of its own. The plane waves fade out smoothly around 540 eV in r²SCAN, 510 eV in PBEsol and 570 eV in LAK. The conductance per area, G, is averaged over the electrons' energies at 300 K, with the atoms at rest, and is summed over 38 inequivalent k-points in r²SCAN, on a fixed mesh of 12×6. With G₁ and G₂ the perfect crystals' ballistic conductances, the specific resistance is 1/G − (1/G₁ + 1/G₂)/2, a formula that takes the arriving electrons' directions to be randomised. 1 fΩ m² is 10⁻¹⁵ Ω m². The junction is one boundary of the periodic cell, cut midway to the next on each side, and not relaxed again. The program's second, refined self-consistent run was left out.", "structure_found_by": "The clean boundary is the lowest that r²SCAN relaxed after a search on learned potentials. The learned potential PET-MAD relaxed one C atom in each of 236 of the boundary's holes, which gave 64 unlike sites that lie within 4 Å of its plane and beside a disturbed atom. This series takes that potential's three lowest, and others spread evenly over its ranks. This one was number 20 from the lowest, and r²SCAN relaxed it, with no annealing. The guests repeat with the cell.", "tests": "For three lone O and C atoms at such boundaries in Ru and Cu, finer meshes at the boundary changed the segregation energy by at most 0.025 eV (2.5%). A finer sum over k-points, with 15 Å of each crystal in place of 11, changed the added resistance by at most 3% of itself. Thicker grains weren't tested with a guest. Without one, grains about 1.7 times as thick changed the resistance by 7% in MoSi2, by 4% in Cu and by under 2% in seven other conductors. On 15 ordered grain boundaries in 11 conductors, 25 Å of each crystal in the slab changed the resistance by at most 0.5%. As a second code, SIESTA with TBtrans repeated 21 of our smaller general boundaries and faults in PBEsol, on the same structures and by the same formula. Of those, 9 had guests, and all were drawn at random. Our DFT code's whole resistance differed from SIESTA's by a median 0.9%, and by at most 19%.", "lab_check": "We found no usable measurement of what a known amount of an impurity adds to a boundary's resistance. On elemental metals' clean boundaries this method missed its lab check, as in earlier studies, since real polycrystals resisted up to several times as much. These energies haven't been compared with measurements.", "geometry": {"chosen": "At random, from the boundaries with unlike planes on the two sides that fit a small periodic cell, are turned by over 15° and lie over 10° from a symmetric one, leaving out those near Σ3 to Σ11. It stands for a general boundary, but isn't a draw from a real film's.", "lower grain": {"plane": "(1 -5 5)", "along_x": "[0 -1 -1]"}, "upper grain": {"plane": "(-7 -1 1)", "along_x": "[0 -1 -1]"}, "disorientation_deg": 61.9, "that_smallest_equivalent_rotation's_axis_from_the_boundary's_normal_deg": 37, "sigma": 17, "largest_strain_of_either_grain_in_the_plane_percent": 0.0, "r²SCAN_lattice_constants_A": [3.151, 3.151, 3.151]}, "guests_per_nm2": 0.71, "segregation_energy_eV": {"r²SCAN": -1.41, "PBEsol": -1.43, "RPBE": -1.27}, "resistance": {"r²SCAN": {"specific_resistance_fOhm_m2": 0.978, "conductance_per_fOhm_m2": 0.5525, "perfect_crystal's_ballistic_conductance_per_fOhm_m2": {"lower grain": 1.17, "upper grain": 1.24}, "percent_of_channels_reflected": {"lower grain": 52.8, "upper grain": 55.3}, "percent_that_must_reflect_for_want_of_a_channel_at_the_same_wavevector_of_this_cell": {"lower grain": 4.0, "upper grain": 9.0}, "change_in_the_resistance_on_every_other_k_point_percent": -0.2}, "PBEsol": {"specific_resistance_fOhm_m2": 0.931, "conductance_per_fOhm_m2": 0.5764, "perfect_crystal's_ballistic_conductance_per_fOhm_m2": {"lower grain": 1.21, "upper grain": 1.28}, "percent_of_channels_reflected": {"lower grain": 52.5, "upper grain": 54.8}, "percent_that_must_reflect_for_want_of_a_channel_at_the_same_wavevector_of_this_cell": {"lower grain": 4.0, "upper grain": 9.0}, "change_in_the_resistance_on_every_other_k_point_percent": 0.3}, "LAK": {"specific_resistance_fOhm_m2": 1.05, "conductance_per_fOhm_m2": 0.5247, "perfect_crystal's_ballistic_conductance_per_fOhm_m2": {"lower grain": 1.13, "upper grain": 1.2}, "percent_of_channels_reflected": {"lower grain": 53.6, "upper grain": 56.3}, "percent_that_must_reflect_for_want_of_a_channel_at_the_same_wavevector_of_this_cell": {"lower grain": 4.0, "upper grain": 10.0}, "change_in_the_resistance_on_every_other_k_point_percent": -0.2}}, "its_range_across_methods_as_percent_of_their_mean": 11.8, "resistivity_that_one_such_boundary_across_a_line_every_10_nm_would_add_uOhm_cm": {"r²SCAN": 9.78, "PBEsol": 9.31, "LAK": 10.5}, "the_clean_boundary": {"r²SCAN_energy_J_m2": 1.98, "specific_resistance_fOhm_m2": {"r²SCAN": 0.952, "PBEsol": 0.899, "LAK": 1.02}}, "added_resistance": {"fOhm_m2": {"r²SCAN": 0.026, "PBEsol": 0.032, "LAK": 0.022}, "as_percent_of_the_clean": {"r²SCAN": 2.8, "PBEsol": 3.6, "LAK": 2.1}, "agreement": "Every method has the resistance rise.", "fOhm_m2_on_every_other_k_point": {"r²SCAN": 0.023, "PBEsol": 0.038, "LAK": 0.006}}, "the_boundary": {"about": "In r²SCAN, against the perfect crystal with as many atoms. An atom is disturbed if its dozen or so nearest neighbours lie, as a root mean square, over 0.27 Å from their places on either side. Those counts, the distances and the holes are of the host's atoms alone. A guest's neighbours reach to 1.25 times its shortest bond to another element, allowing for the atoms' sizes.", "guests": [{"height_over_the_boundary's_plane_A": -0.8, "neighbours_A": [["Mo", 2.05], ["Mo", 2.07], ["Mo", 2.3], ["Mo", 2.3], ["Mo", 2.33], ["Mo", 2.38]], "Voronoi_volume_A3": 11.5, "Bader_charge_e": -1.44}], "the_guest_in_the_bulk": {"sort": "an added atom", "neighbours_A": [["Mo", 1.95], ["Mo", 1.95], ["Mo", 2.18], ["Mo", 2.18], ["Mo", 2.18], ["Mo", 2.18]], "Voronoi_volume_A3": 9.2, "Bader_charge_e": -1.56}, "farthest_that_a_host_atom_moved_A": 0.4, "with_the_guests": {"repeat's_area_A2": 141.8, "excess_volume_A3_per_A2": 0.26, "disturbed_atoms_per_nm2": 29.6, "thickness_of_their_layer_A": 5.8, "change_in_pairs_within_3.8_A_per_nm2": {"Mo–Mo": -7.8}, "shortest_distances_A": {"Mo–Mo": {"here": 2.4, "in_the_bulk": 2.73}}, "roomiest_hole's_distance_to_its_atoms_A": {"here": 2.21, "in_the_bulk": 1.76}}, "clean": {"repeat's_area_A2": 141.8, "excess_volume_A3_per_A2": 0.24, "disturbed_atoms_per_nm2": 29.6, "thickness_of_their_layer_A": 5.2, "change_in_pairs_within_3.8_A_per_nm2": {"Mo–Mo": -5.6}, "shortest_distances_A": {"Mo–Mo": {"here": 2.39, "in_the_bulk": 2.73}}, "roomiest_hole's_distance_to_its_atoms_A": {"here": 2.19, "in_the_bulk": 1.76}}}, "structure": {"repeat_in_the_plane_A": [[8.9117, 0.0, 0.0], [2.2279, 15.9106, 0.0]], "lower_crystal": {"fills_the_heights_below_A": -0.11, "vectors_A": [[-4.4558, 0.0, 0.0], [-2.2279, -15.9106, 0.0], [2.2279, 1.5599, 0.2206]], "atoms_A": [["Mo", 7.798, 7.955, 0.0]]}, "atoms_between_A": [["Mo", 3.341, 7.956, -0.001], ["Mo", 7.798, 7.955, 0.001], ["Mo", 5.57, 9.526, 0.229], ["Mo", 10.025, 9.527, 0.23], ["Mo", 7.8, 11.09, 0.458], ["Mo", 3.338, 11.09, 0.462], ["Mo", 5.568, 12.647, 0.698], ["Mo", 10.023, 12.649, 0.699], ["Mo", 3.339, 14.201, 0.916], ["Mo", 7.794, 14.201, 0.918], ["Mo", 5.566, 15.751, 1.117], ["Mo", 10.022, 15.75, 1.118], ["Mo", 1.113, 1.399, 1.309], ["Mo", 5.566, 1.398, 1.31], ["Mo", 7.795, 2.956, 1.518], ["Mo", 3.342, 2.958, 1.517], ["Mo", 5.573, 4.518, 1.74], ["Mo", 1.113, 4.52, 1.746], ["Mo", 7.806, 6.077, 1.961], ["Mo", 3.344, 6.079, 1.963], ["Mo", 1.127, 7.645, 2.183], ["Mo", 5.578, 7.646, 2.187], ["Mo", 3.348, 9.219, 2.402], ["Mo", 7.808, 9.218, 2.405], ["Mo", 5.571, 10.787, 2.659], ["Mo", 10.025, 10.784, 2.665], ["Mo", 3.337, 12.34, 2.922], ["Mo", 7.79, 12.342, 2.922], ["Mo", 10.017, 13.882, 3.152], ["Mo", 5.558, 13.886, 3.154], ["Mo", 3.331, 15.431, 3.351], ["Mo", 7.786, 15.434, 3.352], ["Mo", 7.788, 1.084, 3.522], ["Mo", 3.333, 1.086, 3.526], ["Mo", 1.109, 2.654, 3.711], ["Mo", 5.56, 2.657, 3.714], ["Mo", 3.337, 4.221, 3.942], ["Mo", 7.799, 4.22, 3.943], ["Mo", 5.572, 5.77, 4.178], ["Mo", 1.132, 5.772, 4.205], ["Mo", 7.842, 7.303, 4.332], ["Mo", 3.346, 7.304, 4.344], ["Mo", 5.585, 8.896, 4.554], ["Mo", 10.055, 8.886, 4.571], ["Mo", 7.797, 10.492, 4.823], ["Mo", 3.337, 10.486, 4.835], ["Mo", 10.012, 12.022, 5.163], ["Mo", 5.554, 12.022, 5.167], ["Mo", 7.78, 13.578, 5.432], ["Mo", 3.32, 13.572, 5.434], ["Mo", 10.0, 15.13, 5.61], ["Mo", 5.55, 15.134, 5.613], ["Mo", 1.095, 0.776, 5.704], ["Mo", 5.553, 0.791, 5.714], ["Mo", 7.78, 2.366, 5.867], ["Mo", 3.329, 2.388, 5.875], ["Mo", 5.556, 3.959, 6.123], ["Mo", 1.11, 3.948, 6.133], ["Mo", 7.832, 5.48, 6.444], ["Mo", 3.309, 5.531, 6.515], ["Mo", 7.845, 8.494, 6.534], ["Mo", 3.376, 8.467, 6.542], ["Mo", 5.703, 7.012, 6.628], ["Mo", 1.08, 6.976, 6.906], ["Mo", 5.575, 10.054, 6.974], ["Mo", 10.023, 10.019, 6.989], ["Mo", 7.764, 11.611, 7.386], ["Mo", 3.306, 11.595, 7.387], ["Mo", 9.977, 13.281, 7.707], ["Mo", 5.525, 13.281, 7.71], ["Mo", 3.301, 14.944, 7.88], ["Mo", 7.762, 14.966, 7.891], ["Mo", 3.327, 0.635, 7.925], ["Mo", 7.766, 0.629, 7.926], ["Mo", 1.09, 2.124, 7.952], ["Mo", 5.546, 2.194, 7.983], ["C", 4.228, 6.988, 8.086], ["Mo", 7.765, 3.565, 8.277], ["Mo", 3.308, 3.551, 8.314], ["Mo", 5.468, 5.152, 8.703], ["Mo", 1.021, 4.962, 8.789], ["Mo", 7.716, 9.009, 8.874], ["Mo", 3.205, 8.98, 8.88], ["Mo", 5.476, 10.996, 9.318], ["Mo", 9.946, 11.015, 9.324], ["Mo", 7.732, 6.383, 9.506], ["Mo", 7.714, 13.035, 9.674], ["Mo", 3.262, 13.037, 9.674], ["Mo", 3.14, 6.314, 9.681], ["Mo", 5.483, 15.096, 9.994], ["Mo", 9.944, 15.101, 10.0], ["Mo", 5.464, 8.395, 10.166], ["Mo", 9.916, 8.427, 10.213], ["Mo", 5.454, 1.398, 10.331], ["Mo", 0.996, 1.431, 10.335], ["Mo", 7.657, 3.871, 10.78], ["Mo", 7.69, 10.638, 10.782], ["Mo", 3.242, 10.642, 10.782], ["Mo", 3.226, 3.818, 10.827], ["Mo", 5.469, 12.783, 11.173], ["Mo", 9.922, 12.786, 11.176], ["Mo", 5.459, 5.966, 11.29], ["Mo", 0.96, 5.972, 11.312], ["Mo", 7.694, 14.95, 11.495], ["Mo", 3.239, 14.953, 11.495], ["Mo", 7.675, 8.112, 11.784], ["Mo", 3.216, 8.111, 11.8], ["Mo", 7.688, 1.259, 11.815], ["Mo", 3.23, 1.254, 11.82], ["Mo", 0.994, 3.456, 12.261], ["Mo", 5.456, 3.449, 12.269], ["Mo", 5.456, 10.263, 12.292], ["Mo", 9.913, 10.276, 12.301], ["Mo", 3.234, 12.472, 12.738], ["Mo", 7.685, 12.47, 12.738], ["Mo", 7.676, 5.642, 12.764], ["Mo", 3.218, 5.636, 12.79], ["Mo", 5.457, 14.68, 13.07], ["Mo", 9.915, 14.681, 13.072], ["Mo", 5.451, 7.802, 13.284], ["Mo", 9.903, 7.806, 13.306], ["Mo", 1.0, 0.964, 13.416], ["Mo", 5.458, 0.96, 13.418], ["Mo", 7.677, 9.97, 13.802], ["Mo", 3.224, 9.971, 13.805], ["Mo", 7.682, 3.133, 13.848], ["Mo", 3.227, 3.13, 13.858], ["Mo", 5.452, 12.163, 14.233], ["Mo", 9.908, 12.164, 14.233], ["Mo", 5.451, 5.309, 14.344], ["Mo", 0.998, 5.307, 14.356], ["Mo", 7.681, 14.369, 14.585], ["Mo", 3.224, 14.37, 14.586], ["Mo", 3.223, 7.488, 14.866], ["Mo", 7.68, 7.485, 14.872], ["Mo", 7.68, 0.659, 14.932], ["Mo", 3.223, 0.658, 14.934], ["Mo", 5.452, 9.661, 15.372], ["Mo", 9.906, 9.662, 15.372]], "upper_crystal": {"fills_the_heights_above_A": 15.37, "vectors_A": [[-4.4558, 0.0, 0.0], [2.228, -15.9106, 0.0], [0.0, -6.8634, 0.2206]], "atoms_A": [["Mo", 9.908, 2.817, 15.48]]}}, "run_times": ["relaxations of the guest in the boundary's holes, on the learned potential PET-MAD (276 atoms): 511 s on 32 vCPUs (Intel Xeon).", "r²SCAN relaxation of the boundary with its guest, in our DFT code (276 atoms): 34 s on one H200.", "r²SCAN single points of the grains' perfect crystals, in our DFT code (1 atoms): 9 s on one H200.", "r²SCAN relaxation of the clean boundary, in our DFT code (274 atoms): 12 s on one H200.", "relaxations of the guest in the perfect crystal's holes, on the learned potential PET-MAD (145 atoms): 44 s on 32 vCPUs (AMD EPYC).", "r²SCAN relaxation of the guest in the perfect crystal, in our DFT code, 2 runs (144 to 145 atoms): 14 to 24 s each on one H200.", "r²SCAN single point of the perfect supercell, in our DFT code, 2 runs (144 atoms): 8 to 79 s each on one H200.", "r²SCAN single point of the guest in the perfect crystal, in our DFT code (145 atoms): 89 s on one H200.", "PBEsol relaxation of the bulk, in our DFT code (1 atoms): 7 s on 16 vCPUs (AMD EPYC).", "PBEsol single point of the guest in the perfect crystal, in our DFT code (145 atoms): 55 s on one H200.", "PBEsol single point of the perfect supercell, in our DFT code (144 atoms): 38 s on one H200.", "RPBE relaxation of the bulk, in our DFT code (1 atoms): 9 s on 16 vCPUs (AMD EPYC).", "RPBE single point of the guest in the perfect crystal, in our DFT code (145 atoms): 60 s on one H100.", "RPBE single point of the perfect supercell, in our DFT code (144 atoms): 38 s on one H200.", "r²SCAN single point of the bicrystal with its guests, in our DFT code (276 atoms): 160 s on one H200.", "r²SCAN single points of the grains' perfect crystals, in our DFT code (1 atoms): 15 s on one H100.", "PBEsol single point of the bicrystal with its guests, in our DFT code (276 atoms): 78 s on one H200.", "PBEsol single points of the grains' perfect crystals, in our DFT code (1 atoms): 26 s on one H200.", "RPBE single point of the bicrystal with its guests, in our DFT code (276 atoms): 81 s on one H200.", "RPBE single points of the grains' perfect crystals, in our DFT code (1 atoms): 10 s on one H200.", "r²SCAN single point of the bicrystal, in our DFT code (274 atoms): 152 s on one H200.", "PBEsol single point of the bicrystal, in our DFT code (274 atoms): 77 s on one H200.", "RPBE single point of the bicrystal, in our DFT code (274 atoms): 82 s on one H200.", "r²SCAN transmission in our DFT code, 2 runs (410 to 411 atoms): 478 to 498 s each on one H200.", "PBEsol transmission in our DFT code (411 atoms): 786 s on one H100.", "LAK transmission in our DFT code, 2 runs (410 to 411 atoms): 513 to 519 s each on one H200.", "PBEsol transmission in our DFT code (410 atoms): 430 s on one H200.", "r²SCAN relaxation of the boundary with its guests taken out again, in our DFT code (274 atoms): 32 s on one H200."]}